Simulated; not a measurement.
{"formula": "ScH2Cl3", "space_group": "P6_3/mmc", "property": "spin–orbit splittings at the band edges", "method": {"name": "r²SCAN with spin–orbit coupling", "program": "dft", "known_error": "In our tests on 11 semiconductors with no atom heavier than tellurium, r²SCAN's split-off energies were typically 5% under the measured ones (in Carrier and Wei, arXiv:cond-mat/0403409), while its gaps are usually too narrow, and its spin splittings have had only one test against measurement (Sakano et al., arXiv:1205.3005)."}, "notes": ["The bands, and so the gap, were made self-consistent with spin–orbit coupling, with no atom moved.", "The crystal has an inversion, which with time reversal keeps every level twofold, so no band's spins are split.", "The remaining notes are on the crystal's structure and ground state.", "The gap of a halide in r²SCAN+rVV10 is typically 25 to 35% too narrow, by our tests."], "structure": {"cell": {"a": 6.985, "c": 6.376}, "sites": [["Sc", "2a", 0, 0, 0], ["H", "4f", "1/3", "2/3", 0.1916], ["Cl", "6h", 0.8414, 0.6828, 0.25]], "relaxed_in": "r²SCAN+rVV10", "starting_structure": "a calculated one from the Alexandria database"}, "values": {"r²SCAN_gap_without_the_coupling_eV": 2.91, "r²SCAN_gap_with_the_coupling_eV": 2.91, "valence_top_at": "Γ", "conduction_bottom_at": "Γ", "valence_spin_splitting_meV": 0, "valence_spin_splitting_coefficient_α_eV_Å": 0, "conduction_spin_splitting_meV": 0, "conduction_spin_splitting_coefficient_α_eV_Å": 0}, "ground_state": {"method": "r²SCAN+rVV10", "program": "dft", "energy_above_hull_meV_per_atom": 62, "magnetic_order": "none"}, "notes_on_the_results": {"notes": ["Without the coupling, neither edge is a threefold level that lies clear of the other bands, so no split-off energy is given."]}, "run_times": {"this_property": ["r²SCAN single point, 2 runs (12 atoms): 12 s (4×4×4 k-mesh) and 15 s (162 k-points) on 4 vCPUs (Intel Xeon).", "r²SCAN single point with band energies, 2 runs (12 atoms, 4×4×4 k-mesh): 7 s (bands at 3 k-points) and 16 s (bands at 40 k-points) on 4 vCPUs (Intel Xeon).", "r²SCAN+SOC single point with band energies (12 atoms, 4×4×4 k-mesh, with a search for the band edges over many further k-points): 7 s on 16 vCPUs (Intel Xeon).", "Together these used 5.2 vCPU-minutes."]}}